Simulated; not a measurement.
{"molecule": "Nb(NtBu)(OH)3", "what": "How (tert-butylimido)trihydroxoniobium ionises, takes up an electron and breaks into ions, in the gas", "formula": "C4H12NNbO3", "ligands": {"NtBu": "tert-butylimido", "OH": "hydroxo"}, "about": "Each species is calculated as one molecule in vacuum, in its lowest form found. Molecules are chosen to fill series, and some have never been made.", "series": ["The ions of Nb(NtBu)X3, in the gas", "The ions of Nb(NtBu)(OH)ₙ, in the gas", "Ions by the loss of NtBu from Nb(NtBu)X3, in the gas", "Ions by the loss of NtBu from Nb(NtBu)(OH)ₙ, in the gas", "Ions by the loss of X from Nb(NtBu)X3, in the gas", "Ions by the loss of OH from Nb(NtBu)(OH)ₙ, in the gas"], "method": {"program": "PySCF 2.15.1, with density fitting. Our own code converges most of its orbitals, by direct minimisation, moves the atoms, and does some of its sums in a faster order.", "structures": "Relaxed in ωB97X-D3(BJ) and def2-TZVP (def2-SVP on C and H past 12 atoms), with core potentials beyond Kr, and with diffuse s and p functions for an anion. Differences of its forces gave the harmonic vibrations. Hirshfeld's charges and spins rest on spherical, spin-restricted Hartree–Fock atoms in their ground configurations, with fractional fillings.", "search": "A neutral's shapes, conformers and spins were searched with the learned potential OrbMol-v2, and then with DFT. Each ion was relaxed in its likely spins, first in def2-SVP, from the neutral's structure, from forms that the potential proposed and, with up to 8 atoms, from stretched and bent ones. It's the lowest form that any start reached, even if its bonds changed. Other isomers weren't searched for, and may lie lower.", "energies": "Differences of single points on those structures, with all electrons and scalar relativity (X2C), in x2c-TZVPPall with diffuse s, p and d functions (on H, x2c-TZVPall with a diffuse s). Each electronic state is the lowest found in ωB97X-D3(BJ), and the other methods start from it. Open shells are unrestricted, and so is a singlet where that was found to lower it. The main method is ωB97M-V, whose VV10 term is added after convergence, and B2GP-PLYP is a double hybrid. Each species has the spin that is lowest in ωB97M-V, unless all three other functionals put another lower. PBE0, and r²SCAN more so, tend to spread a hole or an extra electron too widely, which makes such ions too stable. An anion counts only if it holds its electron, in ωB97M-V and at its own structure, since the energy of one that doesn't depends on the basis.", "shared_terms": "Every method's value includes the same spin–orbit shift, from two-component X2C with Boettger's screening, in a split-valence basis, with 30% exact and 70% non-collinear Slater exchange, whose spin part is scaled where a transition metal's spin would otherwise change. In tests that scaling itself lowered a state by up to 0.14 eV (2% of an ionisation energy), and which states had it isn't recorded. The shift can also miss much of a degenerate level's lowering, which matters most in small radicals of heavy metals. Adiabatic values and thresholds are for 0 K, with the same unscaled zero-point energies. Vertical ones have none. An affinity is positive where the anion lies below the neutral.", "neutrals_whose_search_was_refined_in_PBE0-D3(BJ)_in_dft": ["Nb(NtBu)(OH)3", "Nb(NtBu)(OH)2", "OH"]}, "checks_against_measurements": ["On 24 measured vertical ionisation energies of transition metals' compounds (d⁰ and d¹⁰ halides and oxides, metallocenes and two carbonyls), ωB97M-V is off by a mean of 0.22 eV (2.3%), which passes the limit of 5% that was set beforehand, as do its trends. It had no case like this one, so this counts as unchecked.", "On 23 measured adiabatic ionisation energies of transition metals' compounds (small oxides, carbonyls, Cp compounds and three monofluorides), ωB97M-V is off by a mean of 0.22 eV (2.9%), which passes the limit of 5% that was set beforehand, as do its trends. It had no case like this one, so this counts as unchecked.", "On 36 measured adiabatic electron affinities of transition metals' compounds (mostly oxides and carbonyls, with only two halides), ωB97M-V is off by a mean of 0.20 eV (9.8%), which passes the limit of 12% that was set beforehand, as do its trends. It had no case like this one, so this counts as unchecked.", "On 14 measured vertical detachment energies (two thirds of them of metal halides' closed-shell anions), ωB97M-V is off by a mean of 0.13 eV (2.7%), but that is too few to judge. It gave no value for 1 more. Its mean signed error is -2.0%, and its largest is 0.22 eV. Its differences between related molecules are 17% off, and 5 of the 5 that are clearly not zero have the right sign. The other methods' mean errors are PBE0-D3(BJ) 11.1% on 14, r²SCAN-D4 15.0% on 14, B2GP-PLYP-D3(BJ) 5.4% on 14, CCSD(T) 1.2% on 14.", "On 16 measured thresholds of dissociative ionisation (of halomethanes, three hydrides and three carbonyls), ωB97M-V is off by a mean of 0.25 eV (2.1%), which passes the limit of 3% that was set beforehand, as do its trends. It had no case like this one, so this counts as unchecked.", "Vertical affinities and the other thresholds have no check of their own."], "check_of_the_search": "120 of these molecules, of up to 25 atoms, were drawn at random and calculated again from other starts, with twice the search. Of 63 main-group ones, 59 kept their ionisation energies and adiabatic affinity within 0.05 eV (about 0.5% of an ionisation energy), and in 1 a value changed by over 0.2 eV or only one search found the ion. Of 57 with a transition metal, 54 kept their ionisation energies and adiabatic affinity within 0.05 eV (about 0.5% of an ionisation energy), and in none a value changed by over 0.2 eV or only one search found the ion.", "check_in_a_second_code": "Psi4 1.11 repeated ωB97M-V's single points for 56 small molecules drawn at random, from its own first guess and with no search for the electronic state. Of 99 adiabatic ionisation energies and affinities, 88 agree within 0.02 eV (about 0.2% of an ionisation energy, or 1% of an affinity), and 9 differ by over 0.1 eV. In 8 of those Psi4's total energies are the higher, as they would be if it stopped in a higher state. The median difference is 0.3 meV. ", "doubts": ["Some of these results are doubtful; see the notes after them."], "ionisation": {"vertical_ionisation_energy": {"eV": {"ωB97M-V": 9.24, "PBE0-D3(BJ)": 9.08, "r²SCAN-D4": 8.95, "B2GP-PLYP-D3(BJ)": 9.47}, "agreement": "They agree on its sign, and span 0.52 eV (6% of ωB97M-V's).", "of_which_eV": {"spin–orbit": 0.0}}, "adiabatic_ionisation_energy": {"eV": {"ωB97M-V": 8.3, "PBE0-D3(BJ)": 8.16, "r²SCAN-D4": 8.05, "B2GP-PLYP-D3(BJ)": 8.5}, "agreement": "They agree on its sign, and span 0.45 eV (5% of ωB97M-V's).", "of_which_eV": {"zero-point": -0.07, "spin–orbit": 0.0}}, "the_ion's_relaxation_from_the_neutral's_structure_in_ωB97M-V_eV": -0.87, "the_orbital_that_is_emptied_in_ωB97M-V": {"percent_on": {"N 2p": 56, "Nb 4d": 20, "C 2p": 12, "O 2p": 4}, "rms_radius_Å": 1.7, "without_that_electron_it_is_a": "doublet"}}, "attachment": {"adiabatic_electron_affinity": {"eV": {"ωB97M-V": 0.04, "PBE0-D3(BJ)": -0.05, "r²SCAN-D4": -0.04, "B2GP-PLYP-D3(BJ)": -0.17}, "agreement": "They leave its sign open, as one is within 0.05 eV of zero, and span 0.21 eV.", "of_which_eV": {"zero-point": 0.05, "spin–orbit": 0.0}}, "anion's_vertical_detachment_energy": {"eV": {"ωB97M-V": 1.17, "PBE0-D3(BJ)": 1.09, "r²SCAN-D4": 0.99, "B2GP-PLYP-D3(BJ)": 0.89}, "agreement": "They agree on its sign, and span 0.28 eV (24% of ωB97M-V's).", "of_which_eV": {"spin–orbit": 0.0}}, "the_extra_electron's_orbital_in_the_relaxed_anion_in_ωB97M-V": {"percent_on": {"Nb 4d": 68, "Nb 5s": 12, "O 2p": 7, "beyond the free atoms' filled and partly filled shells": 6}, "rms_radius_Å": 1.6, "without_that_electron_it_is_a": "singlet"}, "notes": ["At the neutral's structure, Nb(NtBu)(OH)3⁻ isn't bound in these calculations, so no vertical affinity is given.", "With its dipole of 3.3 D in ωB97M-V, the neutral may hold an electron very weakly at its own structure, farther out than these bases reach."]}, "breaking": {"a_threshold_is": "The least energy that an electron has to bring, for two parts at rest in their lowest forms. An ion can appear later than that, since no barrier or rate of breaking is calculated, and attachment happens only at the molecule's resonances, which aren't calculated either. A negative threshold means that the step gives out energy. To break a bond into neutrals or an ion pair, an electron usually has to excite the molecule first, which can take several eV more than the energy given. Only the breaks that are listed were calculated, and another, such as one within a ligand or the loss of H2 or HX, may need less.", "breaks": [{"parts": [{"species": "Nb(OH)3", "name": "trihydroxoniobium", "spins": {"Nb(OH)3": "singlet", "Nb(OH)3⁺": "doublet", "Nb(OH)3⁻": "doublet"}, "in_ωB97M-V_eV": {"adiabatic ionisation energy": 6.37, "adiabatic electron affinity": 0.28}}, {"species": "NtBu", "name": "tert-butylnitrene", "spins": {"NtBu": "triplet", "NtBu⁺": "doublet", "NtBu⁻": "doublet"}, "in_ωB97M-V_eV": {"adiabatic ionisation energy, to NtBu⁺ (rearranged)": 6.0, "adiabatic electron affinity": 0.28}, "notes": ["NtBu⁺ has 1 stretched or broken C–C bond (2.60 Å) and 1 new C–N contact at a bonding distance (1.42 Å)."]}], "thresholds": [{"bond dissociation energy at 0 K": "Nb(NtBu)(OH)3 → Nb(OH)3 + NtBu", "eV": {"ωB97M-V": 5.48, "PBE0-D3(BJ)": 5.73, "r²SCAN-D4": 5.86, "B2GP-PLYP-D3(BJ)": 6.0}, "agreement": "They agree on its sign, and span 0.52 eV (9% of ωB97M-V's).", "of_which_eV": {"zero-point": -0.17, "spin–orbit": -0.01}}, {"dissociative ionisation": "e⁻ + Nb(NtBu)(OH)3 → Nb(OH)3⁺ + NtBu + 2 e⁻", "eV": {"ωB97M-V": 11.85, "PBE0-D3(BJ)": 11.85, "r²SCAN-D4": 11.86, "B2GP-PLYP-D3(BJ)": 12.24}, "agreement": "They agree on its sign, and span 0.39 eV (3% of ωB97M-V's).", "of_which_eV": {"zero-point": -0.12, "spin–orbit": 0.0}, "dissociation_energy_of_Nb(NtBu)(OH)3⁺_into_these_in_ωB97M-V_eV": 3.55}, {"dissociative ionisation": "e⁻ + Nb(NtBu)(OH)3 → Nb(OH)3 + NtBu⁺ (rearranged) + 2 e⁻", "eV": {"ωB97M-V": 11.48, "PBE0-D3(BJ)": 11.65, "r²SCAN-D4": 11.77, "B2GP-PLYP-D3(BJ)": 12.01}, "agreement": "They agree on its sign, and span 0.53 eV (5% of ωB97M-V's).", "of_which_eV": {"zero-point": -0.17, "spin–orbit": -0.01}, "dissociation_energy_of_Nb(NtBu)(OH)3⁺_into_these_in_ωB97M-V_eV": 3.18}, {"dissociative attachment": "e⁻ + Nb(NtBu)(OH)3 → Nb(OH)3⁻ + NtBu", "eV": {"ωB97M-V": 5.2, "PBE0-D3(BJ)": 5.24, "r²SCAN-D4": 5.3, "B2GP-PLYP-D3(BJ)": 5.75}, "agreement": "They agree on its sign, and span 0.55 eV (11% of ωB97M-V's).", "of_which_eV": {"zero-point": -0.18, "spin–orbit": 0.0}, "dissociation_energy_of_Nb(NtBu)(OH)3⁻_into_these_in_ωB97M-V_eV": 5.23}, {"dissociative attachment": "e⁻ + Nb(NtBu)(OH)3 → Nb(OH)3 + NtBu⁻", "eV": {"ωB97M-V": 5.2, "PBE0-D3(BJ)": 5.53, "r²SCAN-D4": 5.58, "B2GP-PLYP-D3(BJ)": 5.76}, "agreement": "They agree on its sign, and span 0.56 eV (11% of ωB97M-V's).", "of_which_eV": {"zero-point": -0.25, "spin–orbit": -0.01}, "dissociation_energy_of_Nb(NtBu)(OH)3⁻_into_these_in_ωB97M-V_eV": 5.24}, {"ion pair": "e⁻ + Nb(NtBu)(OH)3 → Nb(OH)3⁻ + NtBu⁺ (rearranged) + e⁻", "eV": {"ωB97M-V": 11.2, "PBE0-D3(BJ)": 11.16, "r²SCAN-D4": 11.2, "B2GP-PLYP-D3(BJ)": 11.75}, "agreement": "They agree on its sign, and span 0.59 eV (5% of ωB97M-V's).", "of_which_eV": {"zero-point": -0.18, "spin–orbit": 0.0}}]}, {"parts": [{"species": "Nb(NtBu)(OH)2", "name": "(tert-butylimido)dihydroxoniobium", "spins": {"Nb(NtBu)(OH)2": "doublet", "Nb(NtBu)(OH)2⁺": "singlet", "Nb(NtBu)(OH)2⁻": "singlet"}, "in_ωB97M-V_eV": {"adiabatic ionisation energy": 6.79, "adiabatic electron affinity": 0.77}}, {"species": "OH", "name": "hydroxyl radical", "spins": {"OH": "doublet", "OH⁺": "triplet", "OH⁻": "singlet"}, "in_ωB97M-V_eV": {"adiabatic ionisation energy": 12.98, "adiabatic electron affinity": 1.7}}], "thresholds": [{"bond dissociation energy at 0 K": "Nb(NtBu)(OH)3 → Nb(NtBu)(OH)2 + OH", "eV": {"ωB97M-V": 5.0, "PBE0-D3(BJ)": 4.95, "r²SCAN-D4": 5.02, "B2GP-PLYP-D3(BJ)": 5.09}, "agreement": "They agree on its sign, and span 0.14 eV (3% of ωB97M-V's).", "of_which_eV": {"zero-point": -0.15, "spin–orbit": 0.0}}, {"dissociative ionisation": "e⁻ + Nb(NtBu)(OH)3 → Nb(NtBu)(OH)2⁺ + OH + 2 e⁻", "eV": {"ωB97M-V": 11.8, "PBE0-D3(BJ)": 11.64, "r²SCAN-D4": 11.67, "B2GP-PLYP-D3(BJ)": 11.7}, "agreement": "They agree on its sign, and span 0.16 eV (1% of ωB97M-V's).", "of_which_eV": {"zero-point": -0.1, "spin–orbit": 0.0}, "dissociation_energy_of_Nb(NtBu)(OH)3⁺_into_these_in_ωB97M-V_eV": 3.5}, {"dissociative ionisation": "e⁻ + Nb(NtBu)(OH)3 → Nb(NtBu)(OH)2 + OH⁺ + 2 e⁻", "eV": {"ωB97M-V": 17.98, "PBE0-D3(BJ)": 17.9, "r²SCAN-D4": 18.01, "B2GP-PLYP-D3(BJ)": 18.02}, "agreement": "They agree on its sign, and span 0.12 eV (1% of ωB97M-V's).", "of_which_eV": {"zero-point": -0.19, "spin–orbit": 0.0}, "dissociation_energy_of_Nb(NtBu)(OH)3⁺_into_these_in_ωB97M-V_eV": 9.68}, {"dissociative attachment": "e⁻ + Nb(NtBu)(OH)3 → Nb(NtBu)(OH)2⁻ + OH", "eV": {"ωB97M-V": 4.23, "PBE0-D3(BJ)": 4.33, "r²SCAN-D4": 4.42, "B2GP-PLYP-D3(BJ)": 4.37}, "agreement": "They agree on its sign, and span 0.19 eV (4% of ωB97M-V's).", "of_which_eV": {"zero-point": -0.21, "spin–orbit": 0.0}, "dissociation_energy_of_Nb(NtBu)(OH)3⁻_into_these_in_ωB97M-V_eV": 4.27}, {"dissociative attachment": "e⁻ + Nb(NtBu)(OH)3 → Nb(NtBu)(OH)2 + OH⁻", "eV": {"ωB97M-V": 3.3, "PBE0-D3(BJ)": 3.37, "r²SCAN-D4": 3.41, "B2GP-PLYP-D3(BJ)": 3.35}, "agreement": "They agree on its sign, and span 0.11 eV (3% of ωB97M-V's).", "of_which_eV": {"zero-point": -0.15, "spin–orbit": 0.0}, "dissociation_energy_of_Nb(NtBu)(OH)3⁻_into_these_in_ωB97M-V_eV": 3.34}, {"ion pair": "e⁻ + Nb(NtBu)(OH)3 → Nb(NtBu)(OH)2⁺ + OH⁻ + e⁻", "eV": {"ωB97M-V": 10.09, "PBE0-D3(BJ)": 10.06, "r²SCAN-D4": 10.05, "B2GP-PLYP-D3(BJ)": 9.96}, "agreement": "They agree on its sign, and span 0.13 eV (1% of ωB97M-V's).", "of_which_eV": {"zero-point": -0.09, "spin–orbit": 0.0}}]}], "notes": ["In ωB97M-V the lowest dissociative ionisation here is e⁻ + Nb(NtBu)(OH)3 → Nb(OH)3 + NtBu⁺ (rearranged) + 2 e⁻, at 11.48 eV. Another is lower in r²SCAN-D4 and B2GP-PLYP-D3(BJ).", "Of the thresholds given, the lowest whose ion keeps its own bonds is e⁻ + Nb(NtBu)(OH)3 → Nb(NtBu)(OH)2⁺ + OH + 2 e⁻, at 11.80 eV.", "In ωB97M-V the lowest dissociative attachment here is e⁻ + Nb(NtBu)(OH)3 → Nb(NtBu)(OH)2 + OH⁻, at 3.30 eV. It's the lowest in the other methods too."]}, "structures": [{"species": "Nb(NtBu)(OH)3", "spin": "singlet", "in_ωB97X-D3(BJ)": {"parts": [{"part": "Nb", "count": 1, "Hirshfeld_charge_e": 0.91}, {"part": "NtBu", "count": 1, "distances_Å": {"Nb–N": 1.739}, "Hirshfeld_charge_e": -0.27}, {"part": "OH", "count": 3, "distances_Å": {"Nb–O": 1.915}, "Hirshfeld_charge_e": -0.22}], "angles_degrees": {"N–Nb–O": [108, 109], "O–Nb–O": [110]}, "zero_point_energy_eV": 4.54, "atoms_Å": "Nb 0.000 0.000 0.000; C 3.154 2.338 -0.465; C 2.728 1.081 -1.235; C 3.793 -0.016 -1.097; C 2.495 1.415 -2.715; N 1.489 0.593 -0.673; H 3.300 2.103 0.601; H 4.098 2.742 -0.865; H 2.380 3.118 -0.546; H 3.478 -0.925 -1.632; H 3.944 -0.271 -0.037; H 4.756 0.319 -1.516; H 1.716 2.187 -2.816; H 2.169 0.518 -3.264; H 3.420 1.792 -3.182; O -1.336 0.020 -1.372; H -1.268 0.295 -2.289; O -0.512 1.144 1.449; H -0.074 1.924 1.797; O 0.284 -1.787 0.627; H 1.079 -2.325 0.606"}}, {"species": "Nb(NtBu)(OH)3⁺", "spin": "doublet", "⟨S²⟩_in_ωB97M-V": 0.76, "starts_relaxed": {"by the learned potential": 40, "by DFT": 3}, "in_ωB97X-D3(BJ)": {"parts": [{"part": "Nb", "count": 1, "Hirshfeld_charge_e": 1.11, "Hirshfeld_spin": 0.06}, {"part": "NtBu", "count": 1, "distances_Å": {"Nb–N": 1.865}, "Hirshfeld_charge_e": 0.15, "Hirshfeld_spin": 0.86}, {"part": "OH", "count": 2, "distances_Å": {"Nb–O": 1.833}, "Hirshfeld_charge_e": -0.08, "Hirshfeld_spin": 0.04}, {"part": "OH", "count": 1, "distances_Å": {"Nb–O": 1.846}, "Hirshfeld_charge_e": -0.1, "Hirshfeld_spin": -0.01}], "angles_degrees": {"N–Nb–O": [107, 110], "O–Nb–O": [108, 109, 116]}, "zero_point_energy_eV": 4.466, "atoms_Å": "Nb 0.000 0.000 0.000; C 3.189 2.069 -0.803; C 2.665 0.886 -1.681; C 3.666 -0.280 -1.638; C 2.385 1.365 -3.111; N 1.463 0.513 -1.037; H 3.376 1.744 0.230; H 4.137 2.404 -1.251; H 2.480 2.909 -0.806; H 3.282 -1.139 -2.209; H 3.858 -0.597 -0.602; H 4.617 0.037 -2.091; H 1.667 2.199 -3.114; H 1.981 0.544 -3.721; H 3.321 1.710 -3.577; O 0.273 0.704 1.670; H 0.136 0.998 2.577; O -0.110 -1.825 -0.099; H -0.394 -2.745 -0.085; O -1.552 0.717 -0.697; H -1.950 1.257 -1.389"}}, {"species": "Nb(NtBu)(OH)3⁻", "spin": "doublet", "⟨S²⟩_in_ωB97M-V": 0.75, "starts_relaxed": {"by the learned potential": 40, "by DFT": 3}, "in_ωB97X-D3(BJ)": {"parts": [{"part": "Nb", "count": 1, "Hirshfeld_charge_e": 0.63, "Hirshfeld_spin": 0.85}, {"part": "NtBu", "count": 1, "distances_Å": {"Nb–N": 1.798}, "Hirshfeld_charge_e": -0.57, "Hirshfeld_spin": 0.01}, {"part": "OH", "count": 1, "distances_Å": {"Nb–O": 2.008}, "Hirshfeld_charge_e": -0.37, "Hirshfeld_spin": 0.06}, {"part": "OH", "count": 1, "distances_Å": {"Nb–O": 2.044}, "Hirshfeld_charge_e": -0.37, "Hirshfeld_spin": 0.06}, {"part": "OH", "count": 1, "distances_Å": {"Nb–O": 1.984}, "Hirshfeld_charge_e": -0.32, "Hirshfeld_spin": 0.02}], "angles_degrees": {"N–Nb–O": [112, 116], "O–Nb–O": [81, 114, 119]}, "zero_point_energy_eV": 4.491, "atoms_Å": "Nb 0.000 0.000 0.000; C 3.026 2.426 -0.393; C 2.747 1.112 -1.145; C 4.019 0.243 -1.140; C 2.351 1.429 -2.598; N 1.680 0.408 -0.495; H 3.300 2.207 0.652; H 3.843 3.005 -0.861; H 2.114 3.045 -0.380; H 3.824 -0.705 -1.667; H 4.303 0.002 -0.103; H 4.869 0.753 -1.632; H 1.434 2.039 -2.609; H 2.130 0.494 -3.136; H 3.151 1.972 -3.136; O -1.429 0.327 -1.372; H -1.990 1.053 -1.064; O -0.938 1.586 0.885; H -0.467 1.957 1.635; O -0.107 -1.784 0.862; H 0.713 -2.276 0.963"}}], "notes_on_the_results": {"doubts": ["ωB97M-V lies 0.33 eV outside the other functionals' range for e⁻ + Nb(NtBu)(OH)3 → Nb(OH)3 + NtBu⁻, so the main value is unsure. In smaller compounds of transition metals where it did so, CCSD(T) usually lay towards the others.", "The methods disagree on the spin of Nb(OH)3: the triplet is lower in PBE0-D3(BJ) and r²SCAN-D4, by up to 0.15 eV. The relaxed Nb(OH)3 is taken as the singlet in every method.", "In the reference determinant of B2GP-PLYP-D3(BJ), Nb(OH)3⁻ is a mixture of spins (⟨S²⟩ is 1.23, against 0.75 for a pure doublet), which makes B2GP-PLYP-D3(BJ) less sure."]}, "run_times": ["ωB97X-D3(BJ) relaxations of a neutral species, with its vibrations, and its single points in four functionals and with spin–orbit coupling, and its ions at that structure, its Hartree–Fock orbitals and its dipole in small fields, in PySCF, 2 runs (19 to 21 atoms): 1,521 to 1,874 s each on 8 vCPUs (AMD EPYC).", "search over the ions' shapes, conformers and spins, with the learned potential OrbMol-v2, 4 runs (7 to 21 atoms): 53 to 216 s each on 4 vCPUs (AMD EPYC).", "ωB97X-D3(BJ) relaxations of a cation, with its vibrations, and its single points in four functionals and with spin–orbit coupling, in PySCF, 2 runs (19 to 21 atoms): 1,101 to 2,207 s each on 8 vCPUs (AMD EPYC).", "ωB97X-D3(BJ) relaxations of an anion, with its vibrations, and its single points in four functionals and with spin–orbit coupling, in PySCF, 2 runs (19 to 21 atoms): 1,855 to 4,748 s each on 8 vCPUs (AMD EPYC).", "search over shapes, conformers and spins, with the learned potential OrbMol-v2, 2 runs (7 to 14 atoms): 24 to 49 s each on 4 vCPUs (AMD EPYC).", "ωB97X-D3(BJ) relaxations of a neutral species, with its vibrations, and its single points in four functionals and with spin–orbit coupling, and its ions at that structure, its Hartree–Fock orbitals and its dipole in small fields, in PySCF, 3 runs (2 to 14 atoms): 21 to 732 s each on 4 vCPUs (AMD EPYC).", "ωB97X-D3(BJ) relaxations of a cation, with its vibrations, and its single points in four functionals and with spin–orbit coupling, in PySCF, 3 runs (2 to 14 atoms): 16 to 588 s each on 4 vCPUs (AMD EPYC).", "ωB97X-D3(BJ) relaxations of an anion, with its vibrations, and its single points in four functionals and with spin–orbit coupling, in PySCF, 3 runs (2 to 14 atoms): 16 to 1,259 s each on 4 vCPUs (AMD EPYC)."]}